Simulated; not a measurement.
{"formula": "Pd12CuSn3", "space_group": "P4/mmm", "property": "electric field gradients and quadrupole couplings", "method": {"name": "r²SCAN", "program": "our DFT code", "known_error": "In our tests on 74 crystals, 83 quadrupole couplings of various elements lay typically 10% from the measured ones, and within 25% four times in five, though small ones can be far off."}, "notes": ["The gradients are for atoms at rest. Vzz is the tensor's principal value of largest size. A coupling is the size of eQVzz/h, for the isotope's tabulated quadrupole moment Q (Stone, IAEA, INDC(NDS)-0833, 2021). A site's number counts its element's sites in the structure's order.", "Spin–orbit coupling is left out, which can move the gradients at and beside Sn. In our tests it moved some heavy elements' by next to nothing, and Bi's in Bi₂Se₃ by over half."], "caution": "Some of these results are doubtful; see the notes after them.", "structure": {"cell": {"a": 3.994, "c": 15.621}, "sites": [["Pd", "1a", 0, 0, 0], ["Pd", "1b", 0, 0, 0.5], ["Pd", "2g", 0, 0, 0.2454], ["Pd", "4i", 0, 0.5, 0.1175], ["Pd", "4i", 0, 0.5, 0.3718], ["Cu", "1c", 0.5, 0.5, 0], ["Sn", "1d", 0.5, 0.5, 0.5], ["Sn", "2h", 0.5, 0.5, 0.2414]], "relaxed_in": "r²SCAN", "starting_structure": "a calculated one from the Alexandria database"}, "values": {"sites": {"Pd1": {"Vzz_1e21_V_per_m2": 1.57, "asymmetry": 0.0, "isotope": "105Pd", "quadrupole_coupling_size_MHz": 25.0, "highest_NQR_line_MHz": 7.51}, "Pd2": {"Vzz_1e21_V_per_m2": -7.81, "asymmetry": 0.0, "isotope": "105Pd", "quadrupole_coupling_size_MHz": 125, "highest_NQR_line_MHz": 37.4}, "Pd3": {"Vzz_1e21_V_per_m2": -6.42, "asymmetry": 0.0, "isotope": "105Pd", "quadrupole_coupling_size_MHz": 102, "highest_NQR_line_MHz": 30.7}, "Pd4": {"Vzz_1e21_V_per_m2": -3.62, "asymmetry": 0.62, "isotope": "105Pd", "quadrupole_coupling_size_MHz": 57.8, "highest_NQR_line_MHz": 16.3}, "Pd5": {"Vzz_1e21_V_per_m2": -8.2, "asymmetry": 0.11, "isotope": "105Pd", "quadrupole_coupling_size_MHz": 131, "highest_NQR_line_MHz": 39.2}, "Cu": {"Vzz_1e21_V_per_m2": -0.38, "asymmetry": 0.0, "Vzz_axis": "along c", "isotope": "63Cu", "quadrupole_coupling_size_MHz": 2.03, "highest_NQR_line_MHz": 1.01}, "Sn1": {"Vzz_1e21_V_per_m2": null}, "Sn2": {"Vzz_1e21_V_per_m2": -1.6, "asymmetry": 0.0}}}, "ground_state": {"method": "r²SCAN", "program": "our DFT code", "energy_above_hull_meV_per_atom": 29, "magnetic_order": "none"}, "notes_on_the_results": {"notes": ["In 10²¹ V/m², Vzz comes out as −0.02 (asymmetry 0.00) at Sn1. That isn't given as a value, since it changes much with the k-points.", "At Cu, a coarser mesh of k-points changes the gradient by 13%.", "By Löwdin's projections, Cu's d orbitals hold 9.76 electrons, and dxy + dx²−y² − (dxz + dyz)/2 − dz² is −0.01, with z along the axis of Vzz. These counts move charge from anions to cations, so they compare only between sites with like neighbours, and to about 0.03 electron. A positive imbalance makes Vzz more positive, but uneven p orbitals, which aren't counted, often outweigh it.", "The gradient at Pd1, Pd2, Pd3, Pd4 and Pd5 is what is left of large parts that cancel. In our repeats of gradients over 0.3 × 10²¹ V/m² that passed our other checks, our DFT code's and VASP's sizes differed by over a quarter at 3 of 36 sites of Pd and 12 of 55 of Pt.", "At Pd1, Pd2, Pd3, Pd4, Pd5 and Sn2, a coarser mesh of k-points may change the gradient by up to a quarter, or by 0.04 × 10²¹ V/m² where it is small."]}, "run_times": {"this_property": ["Our DFT code, r²SCAN single point with electric field gradients (16 atoms, 726 k-points): 13 s on 16 vCPUs (AMD EPYC).", "Our DFT code, r²SCAN single point with electric field gradients (16 atoms, 392 k-points): 80 s on 4 vCPUs (Intel Xeon).", "Our DFT code, r²SCAN single point (16 atoms, 864 k-points): 53 s on 16 vCPUs (Intel Xeon).", "Together these used 23 vCPU-minutes."]}}